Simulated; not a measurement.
{"formula": "Nd2NiO4", "space_group": "Cmce", "property": "magnetic ground state among collinear orders", "method": {"name": "r²SCAN+U (U = 2.4 eV on Ni)", "program": "our DFT code", "known_error": "On oxides and halides with a U in our tests, it told rightly whether a magnet has a net moment or is an antiferromagnet in 158 of 184, missed measured ordered moments by 0.3 μB on average, and gave an order to 10 of 11 that really have none. Its competing phases and elements may have used one too. Put on one zero, their energies agreed within 0.13 meV per atom in nine of ten, but about one magnetic run in fifty ended in another state."}, "notes": ["The moments are spins alone, and a site's is that within a sphere whose radius is about 0.4 of its atom's shortest bond.", "A label such as O2 counts that element's sites, in the structure's order.", "Nd is calculated as trivalent, with its 4f electrons held in the core, so their moment and levels are left out. Its PAW file is pslibrary's, regenerated with an added f projector that was set by agreement with VASP.", "In our tests on oxides of divalent Mn or Ni, the gap in r²SCAN with a U was mostly too narrow, by up to 1.8 eV."], "caution": "Some of these results are doubtful; see the notes after them.", "structure": {"cell": {"a": 5.366, "b": 12.156, "c": 5.627}, "sites": [["Nd", "8f", 0, 0.1364, 0.4831], ["Ni", "4a", 0, 0, 0], ["O", "8e", 0.25, 0.4821, 0.25], ["O", "8f", 0, 0.1786, 0.0654]], "relaxed_in": "r²SCAN+U (U = 2.4 eV on Ni)", "starting_structure": "a measured one from the Crystallography Open Database"}, "values": {"magnetic_order_without_4f_moments": "antiferromagnetic", "kind_of_order_is_decided_in_this_method": true, "net_moment_without_4f_moments_μB_per_formula_unit": 0.0, "site_moments_without_4f_moments_μB": {"Ni": [1.61, -1.61], "O2": [0.04, -0.04]}, "list_of_orders": [{"order": "spins opposed in all of the Ni–Ni pairs at 3.90 Å, none at 5.65 Å and all at 6.64 Å", "energy_meV_per_magnetic_atom": -117}, {"order": "the ground state's order (spins opposed in all of the Ni–Ni pairs at 3.90 Å, none at 5.65 Å and none at 6.64 Å)", "energy_meV_per_magnetic_atom": -117}, {"order": "spins opposed in half of the Ni–Ni pairs at 3.90 Å, none at 5.65 Å and half at 6.64 Å", "energy_meV_per_magnetic_atom": -64}, {"order": "spins opposed in half of the Ni–Ni pairs at 3.90 Å, all at 5.65 Å and half at 6.64 Å", "energy_meV_per_magnetic_atom": -63}, {"order": "parallel spins", "energy_meV_per_magnetic_atom": 0}]}, "measured": ["The measured magnetic order of its Ni atoms is antiferromagnetic, by neutron diffraction, on a polycrystal (Rodríguez-Carvajal et al., Europhysics Letters (EPL), 1990).", "A real order can be non-collinear, or repeat over a longer distance than any of the few arrangements that are calculated."], "ground_state": {"method": "r²SCAN+U", "program": "our DFT code", "energy_above_hull_meV_per_atom": 28}, "notes_on_the_results": {"notes": ["By their coarse meshes of k-points, the list's energies can be several meV off.", "Spins are opposed in all of the Ni–Ni pairs at 3.89 Å and in none at 5.37 Å. The spins form alternating (001) layers, 2.8 Å apart. The pairs that O bridges at over 140° are Ni–O–Ni at 3.89 Å (167°), all opposed.", "This is the lowest state found from nine collinear starts. The list's distances and energies, per Ni, are from rougher runs with fewer k-points, on the structure relaxed from parallel spins. With the two compared states relaxed and with the full k-points, this state lies 120 meV per Ni below parallel spins. The order that is lowest in the list has no final run to set against this one, so the pattern of the opposed spins is in doubt. The list leaves out further states, from −63 up."]}}